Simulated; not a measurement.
{"formula": "C12H11N3O7", "space_group": "P-1", "property": "effective masses", "method": {"name": "r²SCAN+rVV10 without spin–orbit coupling or phonons, as the bare bands' conductivity masses, averaged over each edge's carriers at 300 K", "program": "The DFT code and BoltzTraP2 26.3.1"}, "notes": ["A carrier's mass is the harmonic mean over directions.", "The distance to the next band is the least at one k-point, among the states within 0.1 eV of the edge.", "A density-of-states mass gives the effective density of states at 300 K, and can lie under the conductivity mass where a band isn't parabolic.", "Values are capped at 50 mₑ. A heavier mass is only rough, and the interpolation's noise can make it far too light.", "Coordinates of k are in the reciprocal axes of the conventional cell.", "The remaining notes are on the crystal's structure and ground state.", "In a crystal of molecules, the gap in r²SCAN+rVV10 was typically 35 to 45% narrower than by G₀W₀ in our tests."], "values": {"electron_mass_mₑ": 9.0, "electron_masses_by_direction_mₑ": {"at 12° from a": 3.5, "at 12° from the normal to the ac plane": 22, "normal to the ab plane": "over 50"}, "electron_density_of_states_mass_mₑ": 8.5, "effective_density_of_conduction_states_at_300_K_per_cm3": 6.2e+20, "conduction_bottom_at": "zone-boundary point k = (0.5, 0, −0.5)", "distance_to_the_next_conduction_band_eV": 0.06, "hole_mass_mₑ": 16, "hole_masses_by_direction_mₑ": {"at 4° from the normal to the ac plane": 8.7, "at 2° from a": 15, "normal to the ab plane": "over 50"}, "hole_density_of_states_mass_mₑ": 8.4, "effective_density_of_valence_states_at_300_K_per_cm3": 6.1e+20, "valence_top_at": "zone-boundary point k = (0.5, 0.5, −0.5)", "distance_to_the_next_valence_band_eV": 0.05}, "structure": {"cell": {"a": 6.632, "b": 7.438, "c": 14.139, "alpha": 88.52, "beta": 92.47, "gamma": 64.52}, "sites": [["C", "2i", 0.0348, 0.2505, 0.4985], ["C", "2i", 0.0998, 0.1554, 0.1165], ["C", "2i", 0.1355, 0.9991, 0.1844], ["C", "2i", 0.1738, 0.1192, 0.0259], ["C", "2i", 0.1939, 0.2523, 0.4396], ["C", "2i", 0.2463, 0.2648, 0.6335], ["C", "2i", 0.255, 0.802, 0.1557], ["C", "2i", 0.2939, 0.9238, 0.0024], ["C", "2i", 0.3352, 0.7643, 0.0669], ["C", "2i", 0.3855, 0.2618, 0.4794], ["C", "2i", 0.4107, 0.2661, 0.5781], ["C", "2i", 0.482, 0.7224, 0.6726], ["H", "2i", 0.069, 0.9045, 0.305], ["H", "2i", 0.1199, 0.7534, 0.526], ["H", "2i", 0.1409, 0.242, 0.9755], ["H", "2i", 0.1635, 0.248, 0.3642], ["H", "2i", 0.2491, 0.2732, 0.7097], ["H", "2i", 0.2795, 0.6797, 0.205], ["H", "2i", 0.3376, 0.7086, 0.6989], ["H", "2i", 0.4273, 0.6127, 0.047], ["H", "2i", 0.3632, 0.4069, 0.3047], ["H", "2i", 0.4858, 0.8584, 0.6976], ["H", "2i", 0.4414, 0.7264, 0.3903], ["O", "2i", -0.0153, 0.4109, 0.2197], ["O", "2i", 0.0532, 0.0374, 0.2677], ["O", "2i", 0.1406, 0.5216, 0.9273], ["O", "2i", 0.1048, 0.7289, 0.3531], ["O", "2i", 0.3325, 0.029, 0.8527], ["O", "2i", 0.4506, 0.7334, 0.5707], ["O", "2i", 0.4764, 0.7108, 0.887], ["N", "2i", 0.0274, 0.6379, 0.8619], ["N", "2i", 0.0605, 0.2586, 0.5932], ["N", "2i", 0.3724, 0.8858, 0.908]], "relaxed_in": "r²SCAN+rVV10", "starting_structure": "a measured one from the Crystallography Open Database"}, "ground_state": {"method": "r²SCAN+rVV10", "program": "dft", "energy_above_hull_meV_per_atom": 479, "magnetic_order": "none"}, "notes_on_the_results": {"notes": ["Electrons, whose edge lies at the zone-boundary point k = (0.5, 0, −0.5): 3.48 mₑ at 12° from a, 21.6 at 12° from the normal to the ac plane and 3400 normal to the ab plane, with a harmonic mean of 8.98. Their density-of-states mass, with all bands and valleys, is 8.52 mₑ. At the edge's own wavevector, the next band lies 0.37 eV higher. Among the states within 0.1 eV of the edge, that vertical distance falls to about 0.06 eV.", "Holes, whose edge lies at the zone-boundary point k = (0.5, 0.5, −0.5): 8.69 mₑ at 4° from the normal to the ac plane, 14.6 at 2° from a and 570 normal to the ab plane, with a harmonic mean of 16.2. Their density-of-states mass, with all bands and valleys, is 8.41 mₑ. At the edge's own wavevector, the next band lies 0.28 eV lower. Among the states within 0.1 eV of the edge, that vertical distance falls to about 0.05 eV.", "The remaining notes are on the crystal's structure and ground state.", "Its volume ends 6% smaller than in the measured structure from which it began. The calculation leaves out thermal and zero-point expansion."], "on_the_method": {"known_error": "We have no test on crystals of molecules or on bands as narrow as its electrons' and holes', whose masses depend strongly on the functional, and whose real carriers often hop as small polarons."}}, "run_times": {"this_property": ["r²SCAN+rVV10 single point with band energies, 4 runs (66 atoms, 18 k-points): from 46 s (bands at 58 k-points) to 2.4 min (bands at 320 k-points) on 16 vCPUs (Intel Xeon), summing to 7.0 min.", "BoltzTraP2, band interpolation and Boltzmann transport (66 atoms, 7 bands, 321 irreducible k-points): 2 s on 4 vCPUs (Intel Xeon).", "Together these used 1.9 vCPU-hours."]}}